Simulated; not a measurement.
{"material": "Hf₅Sn₃ on SiGe(110)", "family": "metallic compounds on silicon and germanium", "design": {"semiconductor": "SiGe", "face": "(110)", "contact": "Hf5Sn3"}, "name": "Hf₅Sn₃ on SiGe(110)", "semiconductor": "SiGe", "semiconductor_face": "(110)", "contact": "Hf5Sn3", "contact_structure": "relaxed from COD 1523285", "contact_space_group": "P6_3/mcm", "spin": "none, so any magnetic order is left out", "terminating_element": null, "segregated_element": null, "method": "Periodic cells of alternating semiconductor and contact, each with two interfaces and its own orientation of the contact, which takes the strain. The learned potential PET-MAD chose each cell's endings and arrangement. Our DFT code then relaxed all but the semiconductor's middle in r²SCAN (PAW, 480 eV). A barrier joins r²SCAN's Fermi level to the bulk's HSE06 band edges through the electrostatic potential in that middle, with spin–orbit coupling in the valence edge. It and the interface energy are means of the cell's two interfaces. The interface energy is against the bulk semiconductor and the strained contact, whose strain energy is the learned potential's, at the chemical potentials given, which are in the middle of any range that is left free, and against the pure element for any added atoms. That with no reservoir has each cell at the potentials that favour it least, of those that the two crystals allow. A relaxation has settled once its forces are under 0.12 eV/Å and the next step promises under 0.03 eV, or once they are under 0.35 eV/Å and two steps have gained under 0.03 eV.", "check_against_measurements": {"summary": "This method failed its comparison with measurements on such contacts. Against published barriers of 12 compound contacts on Si and Ge, half of them sputtered nitrides and most with one reading, it was 0.30 eV off (root mean square). The difference between two contacts was 0.36 eV off, which is worse than the 0.26 eV of predicting none, and had the right sign in only 7 of 18 pairs that differ by 0.2 eV or more. Three of the nitrides, including the worst miss, had an amorphous layer at the interface, which the calculation lacks, but it fails without them too. SiGe and interface energies are unchecked. So these values are this method's, and aren't known to be a real contact's.", "properties": {}}, "notes": ["every interface is clean and at 0 K; the search lets the outer 3 to 4 Å of each crystal mix, which for a reactive metal can take up most or all of the contact, as that may be only 11 Å thick", "the search is short and can miss the lowest arrangement, and the barriers have no image lowering or band bending", "the k-mesh is shifted to leave out the zone's centre, so states at a band's very edge aren't sampled; a negative barrier means that the Fermi level lies in the band, and its size is rough", "VASP supplied the band edges' small steps from the k-mesh to the true extrema, and the spin–orbit shift", "SiGe is an ordered crystal, which stands for the alloy with equal parts"], "caution": "Some of these results are doubtful; see the notes after them.", "electron_barrier_eV": 0.89, "hole_barrier_eV": 0.14, "hse06_band_gap_eV": 1.03, "interface_energy_J_per_m2": -0.13, "interface_energy_with_no_reservoir_J_per_m2": 0.43, "values_are": "means over the cells", "cells_without_a_result": 0, "barrier_standard_error_eV": 0.14, "barrier_standard_error_is": "from the 0.14 eV by which such a contact's cells usually scatter", "chemical_potentials_against_the_elements_eV": {"Si": 0.01, "Ge": 0.01, "Hf": -0.38, "Sn": -0.65}, "cells": [{"contact_face": "(10-10)", "contact_strains_percent": [-2.8, -6.7], "area_angstrom2": 43.5, "formula": "Ge30Hf21Si30Sn8", "electron_barrier_eV": 0.89, "hole_barrier_eV": 0.14, "interface_energy_J_per_m2": -0.13, "k_mesh": [6, 4, 1], "largest_force_eV_per_angstrom": 0.071, "relaxation_settled": true, "thickest_mixed_layer_angstrom": 2.7, "contact_atoms": 29, "contact_atoms_over_3.6_angstrom_from_the_semiconductors": 16, "structure_from_the_learned_potential": {"lattice_angstrom": [[0.0, 5.545, 0.0], [-7.841, 0.0, 0.0], [3.212, -0.393, 42.85]], "species": ["Hf", "Hf", "Sn", "Sn", "Hf", "Hf", "Si", "Ge", "Hf", "Ge", "Si", "Ge", "Ge", "Si", "Si", "Ge", "Ge", "Si", "Si", "Ge", "Si", "Si", "Ge", "Ge", "Si", "Si", "Ge", "Ge", "Si", "Si", "Ge", "Ge", "Si", "Si", "Ge", "Ge", "Si", "Si", "Ge", "Ge", "Si", "Si", "Ge", "Ge", "Si", "Si", "Ge", "Ge", "Si", "Si", "Ge", "Ge", "Si", "Ge", "Si", "Ge", "Ge", "Ge", "Si", "Si", "Ge", "Hf", "Si", "Hf", "Ge", "Si", "Si", "Si", "Ge", "Hf", "Hf", "Hf", "Hf", "Sn", "Sn", "Hf", "Hf", "Hf", "Hf", "Hf", "Hf", "Sn", "Sn", "Sn", "Sn", "Hf", "Hf", "Hf", "Hf"], "cartesian_positions_angstrom": [[-5.54, 3.532, -17.891], [-2.447, 0.678, -17.866], [-0.755, 3.489, -17.603], [-7.232, 0.729, -17.594], [-4.99, 0.813, -15.866], [-2.937, 3.417, -15.806], [-2.411, 0.626, -15.187], [-5.566, 3.468, -15.151], [-0.068, 4.908, -14.874], [-1.14, 2.281, -13.951], [-6.577, 1.646, -13.784], [-4.171, 5.144, -13.708], [-7.802, 4.4, -11.936], [-6.026, 2.756, -11.741], [-1.808, 2.841, -11.726], [-3.924, 3.971, -11.643], [-1.933, 1.372, -9.828], [-7.828, 5.548, -9.838], [-3.927, 5.547, -9.815], [-5.898, 1.386, -9.784], [-1.964, 2.761, -7.86], [-5.869, 2.777, -7.838], [0.001, 4.146, -7.878], [-3.91, 4.171, -7.837], [-3.917, 0.006, -5.877], [0.0, -0.013, -5.903], [-5.881, 1.386, -5.88], [-1.953, 1.388, -5.886], [-1.96, 2.772, -3.921], [-5.881, 2.772, -3.921], [-3.921, 4.158, -3.921], [0.0, 4.158, -3.921], [0.0, 0.0, -1.96], [-3.921, 0.0, -1.96], [-1.96, 1.386, -1.96], [-5.881, 1.386, -1.96], [-5.881, 2.772, 0.0], [-1.96, 2.772, 0.0], [0.0, 4.158, 0.0], [-3.921, 4.158, 0.0], [-3.921, 0.0, 1.96], [0.0, 0.0, 1.96], [-5.881, 1.386, 1.96], [-1.96, 1.386, 1.96], [-1.96, 2.772, 3.921], [-5.881, 2.772, 3.921], [-3.921, 4.158, 3.921], [0.0, 4.158, 3.921], [-0.016, 0.014, 5.869], [-3.912, -0.052, 5.953], [-1.986, 1.388, 5.894], [-5.857, 1.355, 5.84], [-5.877, 2.757, 7.761], [-0.002, 4.146, 7.79], [-1.97, 2.776, 7.875], [-3.935, 4.185, 8.017], [-5.944, 1.42, 9.72], [-1.925, 1.423, 9.827], [-7.763, 5.357, 9.867], [-3.978, -0.012, 10.128], [-6.447, 3.541, 11.02], [-1.84, 0.356, 12.174], [-7.851, 2.642, 12.652], [-4.646, 4.581, 12.758], [-2.369, 3.117, 12.993], [-4.468, 1.706, 13.136], [-7.074, 0.364, 13.172], [-3.15, 0.341, 14.785], [-6.245, 3.214, 14.833], [-0.82, 4.492, 14.9], [-0.784, 1.713, 15.004], [-3.709, 3.12, 15.561], [-5.678, 0.402, 15.56], [-7.842, 0.308, 17.457], [-1.561, 3.126, 17.464], [-3.056, 0.356, 17.508], [-6.35, 3.083, 17.563], [-5.746, 0.313, 19.377], [-3.655, 3.108, 19.38], [-0.777, 1.714, 19.916], [-0.774, 4.486, 19.93], [-3.21, 0.334, 20.532], [-6.184, 3.089, 20.549], [-2.252, 3.098, 22.052], [-7.141, 0.331, 22.06], [-4.694, 4.486, 22.689], [-4.69, 1.714, 22.705], [-7.538, 3.1, 23.252], [-1.86, 0.324, 23.256]]}, "structure_relaxed_in_r2scan": {"lattice_angstrom": [[0.0, 5.545, 0.0], [-7.841, 0.0, 0.0], [3.243, -0.402, 42.863]], "species": ["Hf", "Hf", "Sn", "Sn", "Hf", "Hf", "Si", "Ge", "Hf", "Ge", "Si", "Ge", "Ge", "Si", "Si", "Ge", "Ge", "Si", "Si", "Ge", "Si", "Si", "Ge", "Ge", "Si", "Si", "Ge", "Ge", "Si", "Si", "Ge", "Ge", "Si", "Si", "Ge", "Ge", "Si", "Si", "Ge", "Ge", "Si", "Si", "Ge", "Ge", "Si", "Si", "Ge", "Ge", "Si", "Si", "Ge", "Ge", "Si", "Ge", "Si", "Ge", "Ge", "Ge", "Si", "Si", "Ge", "Hf", "Si", "Hf", "Ge", "Si", "Si", "Si", "Ge", "Hf", "Hf", "Hf", "Hf", "Sn", "Sn", "Hf", "Hf", "Hf", "Hf", "Hf", "Hf", "Sn", "Sn", "Sn", "Sn", "Hf", "Hf", "Hf", "Hf"], "cartesian_positions_angstrom": [[-5.631, 3.547, -17.902], [-2.451, 0.645, -17.852], [-0.792, 3.484, -17.549], [-7.272, 0.743, -17.518], [-4.954, 0.867, -15.865], [-2.914, 3.407, -15.674], [-2.392, 0.575, -15.178], [-5.591, 3.512, -15.189], [-0.068, 4.908, -14.814], [-1.111, 2.237, -13.942], [-6.561, 1.698, -13.802], [-4.169, 5.16, -13.716], [-7.796, 4.436, -11.935], [-6.044, 2.765, -11.731], [-1.785, 2.836, -11.721], [-3.922, 3.955, -11.651], [-1.934, 1.372, -9.818], [-7.823, 5.55, -9.817], [-3.925, 5.541, -9.825], [-5.892, 1.388, -9.781], [-1.969, 2.766, -7.854], [-5.86, 2.781, -7.834], [0.002, 4.14, -7.872], [-3.911, 4.179, -7.839], [-3.915, 0.008, -5.874], [0.002, -0.01, -5.9], [-5.879, 1.387, -5.882], [-1.955, 1.389, -5.886], [-1.96, 2.772, -3.921], [-5.881, 2.772, -3.921], [-3.921, 4.158, -3.921], [0.0, 4.158, -3.921], [0.0, 0.0, -1.96], [-3.921, 0.0, -1.96], [-1.96, 1.386, -1.96], [-5.881, 1.386, -1.96], [-5.881, 2.772, 0.0], [-1.96, 2.772, 0.0], [0.0, 4.158, 0.0], [-3.921, 4.158, 0.0], [-3.921, 0.0, 1.96], [0.0, 0.0, 1.96], [-5.881, 1.386, 1.96], [-1.96, 1.386, 1.96], [-1.96, 2.772, 3.921], [-5.881, 2.772, 3.921], [-3.921, 4.158, 3.921], [0.0, 4.158, 3.921], [-0.008, 0.023, 5.87], [-3.908, -0.034, 5.936], [-1.983, 1.391, 5.882], [-5.855, 1.369, 5.843], [-5.872, 2.775, 7.761], [0.0, 4.172, 7.804], [-1.956, 2.788, 7.846], [-3.936, 4.211, 8.004], [-5.938, 1.427, 9.717], [-1.904, 1.445, 9.826], [-7.736, 5.366, 9.909], [-3.951, 0.047, 10.106], [-6.471, 3.512, 11.004], [-1.82, 0.329, 12.165], [-7.935, 2.688, 12.625], [-4.658, 4.615, 12.674], [-2.435, 3.12, 13.065], [-4.571, 1.708, 13.195], [-7.1, 0.296, 13.13], [-3.16, 0.28, 14.767], [-6.262, 3.133, 14.834], [-0.809, 4.49, 14.916], [-0.808, 1.702, 14.974], [-3.72, 3.093, 15.57], [-5.699, 0.319, 15.511], [-7.843, 0.316, 17.445], [-1.534, 3.092, 17.455], [-3.095, 0.342, 17.494], [-6.296, 3.077, 17.559], [-5.74, 0.335, 19.38], [-3.643, 3.078, 19.39], [-0.763, 1.708, 19.925], [-0.756, 4.482, 19.902], [-3.193, 0.316, 20.579], [-6.174, 3.098, 20.608], [-2.245, 3.106, 22.056], [-7.122, 0.306, 22.079], [-4.672, 4.483, 22.786], [-4.682, 1.713, 22.784], [-7.559, 3.061, 23.346], [-1.833, 0.338, 23.344]]}}], "notes_on_the_results": {"notes": ["in its cell the two crystals have mixed, so the interface isn't abrupt: the barrier there is that of the mixed layer found, and not of the contact's own crystal and face, and the interface energy includes the heat of that reaction, as far as this thin cell and short search let it go", "the search could add or remove atoms at the chemical potentials given, as if from a reservoir, and the interface energy includes what that gained; had the two crystals been their only source, with pure elements left over, the same cells would give 0.43 J/m², or less if those elements reacted in turn"]}, "run_times": ["structure search with the learned potential PET-MAD (89 atoms): 598 s on 16 vCPUs (AMD EPYC).", "r²SCAN relaxation in our DFT code (89 atoms): 117 s on 16 vCPUs (Intel Xeon).", "r²SCAN single point in our DFT code (89 atoms): 493 s on 16 vCPUs (AMD EPYC)."]}